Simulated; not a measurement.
{"formula": "SrCaVF6", "space_group": "P-31c", "property": "lattice thermal conductivity", "of": {"temperature_K": 600}, "method": {"name": "the phonons' Boltzmann equation with three-phonon, four-phonon and isotope scattering but none by spins, and wave-like tunnelling between branches, on forces from r²SCAN+U", "program": "The DFT code, phono3py 4.13 and FourPhonon 1.3, with our own scripts for the force constants", "known_error": "In our tests near 300 K, some in PBEsol, crystals that were too anharmonic for this method or had imaginary modes came out at 0.3 to 4 times the measured value."}, "notes": ["The crystal is taken as perfectly ordered, and any mixing of its elements on one kind of site, as in a solid solution, would usually lower the conductivity, and greatly if their masses differ widely.", "The forces are those of the ferromagnetic state that was calculated, at 0 K. Heat that the spins carry is left out, and so is their scattering of phonons. That scattering would lower the lattice's part, above all where the spins are disordered. In our test at 300 K, MnF₂, MnO and MnTe, and NiO and Fe₂O₃ with a U, came out at 0.7 to 1.4 times their measured conductivities, but Cr₂O₃ at 3.4 times.", "Wavevectors q are in the reciprocal axes of the conventional cell.", "The remaining notes are on the crystal's structure and ground state.", "In our tests on five chlorides and bromides, the gap in r²SCAN with a U was up to 1.5 eV too narrow. We have tested no fluoride, whose gap may be several eV too narrow.", "r²SCAN+U can choose the wrong magnetic order, or give one to a crystal that really has none."], "caution": "Some of these results are doubtful; see the notes after them.", "structure": {"cell": {"a": 5.668, "c": 10.229}, "sites": [["Sr", "2b", 0, 0, 0], ["Ca", "2c", "1/3", "2/3", 0.25], ["V", "2d", "2/3", "1/3", 0.25], ["F", "12i", 0.0212, 0.3603, 0.6385]], "relaxed_in": "r²SCAN+U (U = 1 eV on V)", "starting_structure": "a calculated one from the Alexandria database"}, "values": {"conductivity_W_per_m_K": null}, "ground_state": {"method": "r²SCAN+U", "program": "dft", "energy_above_hull_meV_per_atom": 74, "magnetic_order": "ferromagnetic", "kind_of_order_is_decided_in_this_method": false}, "notes_on_the_results": {"notes": ["The conductivity isn't settled, since in displacements as large as thermal motion's at 600 K the cubic forces are 32.8% of the harmonic ones, and we trust force constants of the lattice at rest only up to 30%. Its phonons' widths are on average 7.8% of their frequencies. The fitted force constants give no imaginary phonon.", "The solution itself came to 1.61 W/(m K), as a mean over directions. That and the figures below may be far off, and count as no values. In our tests, crystals that were too anharmonic mostly came out at 0.4 to 0.9 times their measured conductivities, but CuI at 4 times. The force constants were fitted to the forces in 78 randomly displaced supercells, with Born charges found by perturbation theory with PBEsol+U, on the crystal as relaxed in that, with a U of 2.4 eV on V.", "By direction, the solution came to 1.66 W/(m K) in the plane of a and b, and 1.53 along c.", "The heat capacity is 2.53 MJ/(m³ K). In displacements as large as classical thermal motion's, the cubic forces are 33% of the harmonic ones. The strongest bonds set that figure, which says little of a loosely held atom. Over all the modes, most of which carry little heat, the phonons' widths are on average 7.8% of their frequencies. Four-phonon collisions make 18% of the scattering of those that carry the heat.", "Half of the heat is carried by phonons below 45 cm⁻¹, and nine tenths below 140, in a spectrum that reaches 490 and whose widest gap runs from 260 to 290. Half is carried by free paths of over 9.2 nm, in modes that hold 0.71% of the heat capacity. Half is carried by phonons that are faster than 2.5 km/s, and half by those that live longer than 3.3 ps. These medians follow whichever modes still carry the heat, so more scattering can raise them.", "By frequency, in steps of 25 cm⁻¹ from zero, the shares of the heat are 18, 37, 19, 7, 6, 3, 1, 1 and 1%, with 4% above 225. By branch, counted from the lowest at each wavevector, the first 6 carry 28, 21, 21, 5, 2 and 2%, and the other 48 together 22%.", "These are the 8 modes with the largest shares of the heat on this mesh of 405 wavevectors, each with its number of equivalent wavevectors, its frequency, speed and lifetime, and their joint share: branch 1 at q = (1/9, 0, 1/5), ×12, 19 cm⁻¹, 2.5 km/s, 16 ps, 6.4%; branch 3 at q = (1/9, 0, 0), ×6, 40 cm⁻¹, 5.2 km/s, 5.9 ps, 6.2%; branch 2 at q = (1/9, 0, 1/5), ×12, 28 cm⁻¹, 3.0 km/s, 9.8 ps, 5.7%; branch 1 at q = (1/9, 0, 0), ×6, 18 cm⁻¹, 2.3 km/s, 21 ps, 4.3%; branch 2 at q = (1/9, 0, 0), ×6, 24 cm⁻¹, 3.0 km/s, 11 ps, 4.0%; branch 3 at q = (1/9, 0, 1/5), ×12, 52 cm⁻¹, 4.3 km/s, 3.3 ps, 4.0%; branch 1 at q = (1/9, 0, 2/5), ×12, 30 cm⁻¹, 2.8 km/s, 5.3 ps, 2.1%; branch 2 at q = (1/9, 0, 2/5), ×12, 45 cm⁻¹, 3.2 km/s, 3.6 ps, 1.9%. The modes nearest Γ also stand for the longer waves that the mesh misses, so their shares, and those of the lowest frequencies, depend on the mesh. The four-phonon rates are sampled at random, so the lifetime and share of a mode that is scattered mostly that way can be far off.", "It would be 16% higher without four-phonon scattering, the same with one isotope of each element, and the same by relaxation times, which treat every collision as resisting the flow. Tunnelling between modes gives 35% of it, or 0.57 W/(m K), which is left out of the shares of the heat above. Our own correction for the longest sound waves, which phono3py's mesh samples poorly, gives 9% of the conductivity. In grains of 100 nm, whose walls scatter every phonon, it is 1.46 W/(m K), or 91% as much. That includes 0.57 W/(m K) of tunnelling, which was calculated again with the walls' scattering added to the modes' widths. Of the heat in those grains, tunnelling aside, half is carried below 51 cm⁻¹ and nine tenths below 149, and the lowest three branches carry 64%. With tunnelling, the conductivity within such a grain is 1.50 W/(m K) along a, 1.50 along b and 1.39 along c. Tunnelling isn't calculated again for the mean values without four-phonon scattering and with one isotope of each element, but is held at 0.57 W/(m K).", "By the fitted force constants, the lowest optical mode at Γ is 66 cm⁻¹, with 66% of its kinetic energy on F and 24% on Sr; and the lowest mode of the waves that double the cell, at M, is 20 cm⁻¹, with 48% of its kinetic energy on Sr, 26% on F and 22% on Ca. Under 40 cm⁻¹ the fit can be off by tens of cm⁻¹, and can hide a weak instability. A mode can be low because its atoms are heavy, so these shares needn't show which atom is held most loosely.", "At 600 K its phonons are strongly damped. Heat then also shifts their frequencies, which is left out, and can change the value by a third or more.", "A separate calculation of its harmonic spectrum, by frozen waves, found no imaginary mode at its own wavevectors.", "The remaining notes are on the crystal's structure and ground state.", "The magnetic order is undecided, since the lowest states are too close to rank with confidence.", "The gap depends on the order: in r²SCAN+U and on the same k-points, another state, with opposed spins and no net moment, has a gap that is 0.11 eV wider."]}, "run_times": {"this_property": ["Drawing of randomly displaced supercells: 1 s on 4 vCPUs (AMD EPYC).", "r²SCAN+U single point, 82 runs (spin-polarised): from 9 s (54 atoms, 3 k-points) to 57 s (90 atoms, 6 k-points) on 16 vCPUs (AMD EPYC), summing to 31 min.", "PBEsol+U single point, 2 runs (18 atoms, spin-polarised): 12 s (48 k-points) and 27 s (196 k-points) on 4 vCPUs (AMD EPYC).", "PBEsol+U relaxation (18 atoms, 48 k-points, spin-polarised, 5 steps): 13 s on 16 vCPUs (AMD EPYC).", "PBEsol+U single point with band energies, 2 runs (18 atoms, 196 k-points, spin-polarised): 15 s (bands at 9 k-points) and 16 s (bands at 37 k-points) on 16 vCPUs (AMD EPYC).", "PBEsol+U DFPT permittivity and Born charges with their ground state (18 atoms, 75 k-points, further k-points of its own for the field's response, spin-polarised): 27 s on 16 vCPUs (AMD EPYC).", "phono3py and FourPhonon, phonon Boltzmann transport with three-phonon scattering and randomly sampled four-phonon processes, after a fit of force constants to given forces (18 atoms, 405 three-phonon q-points): 3.3 min on 16 vCPUs (Intel Xeon).", "Together these used 9.4 vCPU-hours."]}}